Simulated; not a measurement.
{"formula": "Sr2PtNpO6", "space_group": "C2/m", "property": "magnetic ground state among collinear orders", "method": {"name": "r²SCAN", "program": "dft", "known_error": "On compounds of Ce, Yb and the actinides in our tests, it told rightly whether a magnet has a net moment or is an antiferromagnet in 29 of 41, and gave moments to 30 of 43 that have no magnetic order."}, "notes": ["The moments are spins alone, and a site's is that within a sphere whose radius is about 0.4 of its atom's shortest bond.", "A label such as O1 counts that element's sites, in the structure's order.", "The values with spin–orbit coupling rest on a further run, with no atom moved and the spins started along c. All the others leave it out. A small change in an actinide's spin doesn't show that the coupling matters little.", "A partly filled 5f shell has several states in r²SCAN, and a calculation can end in one that is up to 0.1 eV per atom above the lowest, with another gap and another ranking of the magnetic orders.", "The moments on neptunium are the spins alone, without the orbital moment, which opposes the spin and is usually as large or larger. The real moments on neptunium, and their order, may be quite different, or they may vanish.", "r²SCAN puts the filled 5f levels of neptunium too high and the empty ones too low, so the real gap may be much wider than r²SCAN's, as it was by 1.5 to 2 eV in our tests of three dioxides."], "caution": "Some of these results are doubtful; see the notes after them.", "values": {"magnetic_order": "antiferromagnetic", "kind_of_order_is_decided_in_this_method": false, "net_moment_μB_per_formula_unit": 0.0, "site_moments_μB": {"Np": [0.99, -0.99], "O1": [0.04, -0.04], "O2": [0.04, -0.04]}, "with_spin_orbit": {"sizes_of_spin_moments_μB": {"Np": 0.91}}, "without_it_on_the_same_k_points": {"sizes_of_spin_moments_μB": {"Np": 0.99}}, "list_of_orders": [{"order": "the ground state's order (spins opposed in all of the Np–Np pairs at 5.14 Å, all at 5.64 Å and half at 6.23 Å)", "energy_meV_per_magnetic_atom": -0.4}, {"order": "spins opposed in none of the Np–Np pairs at 5.14 Å, none at 5.64 Å and all at 6.23 Å", "energy_meV_per_magnetic_atom": -0.1}, {"order": "parallel spins", "energy_meV_per_magnetic_atom": 0}, {"order": "spins opposed in all of the Np–Np pairs at 5.14 Å, none at 5.64 Å and all at 6.23 Å", "energy_meV_per_magnetic_atom": 0.6}]}, "structure": {"cell": {"a": 11.11, "b": 5.644, "c": 5.14, "beta": 111.26}, "sites": [["Sr", "4i", 0.232, 0, 0.7083], ["Pt", "2a", 0, 0, 0], ["Np", "2d", 0, 0.5, 0.5], ["O", "4i", 0.3259, 0, 0.2191], ["O", "8j", 0.0789, 0.2408, 0.302]], "relaxed_in": "r²SCAN", "starting_structure": "a calculated one from the Alexandria database"}, "ground_state": {"method": "r²SCAN", "program": "dft", "energy_above_hull_meV_per_atom": 47}, "notes_on_the_results": {"notes": ["By their coarse meshes of k-points, the list's energies can be several meV off.", "The magnetic order is undecided, since the lowest states are too close to rank with confidence. One of them has a net moment of 1.0 μB per formula unit, and the values are for another. Spins are opposed in all of the Np–Np pairs at 5.14 Å and in all at 5.64 Å. The spins form alternating (1 1 −1) layers, 3.8 Å apart.", "This is the lowest state found from seven collinear starts. The list's distances and energies, per Np, are from rougher runs with fewer k-points, on the structure relaxed from parallel spins. With the full k-points, and relaxed only where that promised a gain, this state lies 0.4 meV per Np below parallel spins. Relaxing this order promised next to no gain, so its structure is the one to which the parallel start relaxed. The gap depends on the order: in r²SCAN and on the same k-points, another state, with a net moment of 1.0 μB per formula unit, has a gap that is 0.08 eV narrower. The list leaves out further states, from +0.7 up."]}}